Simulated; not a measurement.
{"material": "Ti₅Si₃ on CdSe(10-10)", "family": "semiconductors under one contact", "design": {"semiconductor": "CdSe", "face": "(10-10)", "contact": "Ti5Si3"}, "name": "Ti₅Si₃ on CdSe(10-10)", "semiconductor": "CdSe", "semiconductor_face": "(10-10)", "contact": "Ti5Si3", "contact_structure": "Mn₅Si₃ type", "contact_space_group": "P6_3/mcm", "spin": "none, so any magnetic order is left out", "terminating_element": null, "segregated_element": null, "method": "Periodic cells of alternating semiconductor and contact, each with two interfaces and its own orientation of the contact, which takes the strain. The learned potential PET-MAD chose each cell's endings and arrangement. Our DFT code then relaxed all but the semiconductor's middle in r²SCAN (PAW, 480 eV). A barrier joins r²SCAN's Fermi level to the bulk's HSE06 band edges through the electrostatic potential in that middle, with spin–orbit coupling in the valence edge. It and the interface energy are means of the cell's two interfaces. The interface energy is against the bulk semiconductor and the strained contact, whose strain energy is the learned potential's, at the chemical potentials given, which are in the middle of any range that is left free, and against the pure element for any added atoms. That with no reservoir has each cell at the potentials that favour it least, of those that the two crystals allow. A relaxation has settled once its forces are under 0.12 eV/Å and the next step promises under 0.03 eV, or once they are under 0.35 eV/Å and two steps have gained under 0.03 eV.", "check_against_measurements": {"summary": "The calculated electron barriers were compared with 84 published values, for cleanly laid metals and a few silicides on 16 semiconductors, and their difference between two semiconductors under one contact was 0.42 eV off (root mean square), or 0.38 eV without two partly finished cases. Diamond, SiC, GaN and ZnO were then set aside, as their barriers had been 0.6 to 1.2 eV off in separate checks of changing the contact, and on the other eleven it was 0.30 eV off, against 0.58 eV for predicting none, with barriers that were 0.16 eV too low on average, and nearly 0.4 eV on ZnS, ZnTe and CdTe. The difference between two contacts on one III–V crystal was worse than predicting none, and so was that between two nitrides or other such compounds on Si or Ge. On Ge, counting a later comparison, six of the seven contacts that were calculated under 0.35 eV measure 0.49 to 0.60. The ordered alloys, InAs, GaSb, AlSb, AlP, BP, BAs, BeTe, CdSe, the polar faces of CdS, compound contacts on any of these but Si and Ge, hole barriers, interface energies and the effect of changing the face are unchecked.", "properties": {"electron barrier": {"bar": "missed, with an error in a change of 0.42 eV, against a bar of 0.40 and 1.50 for predicting no change, once two partly finished cases are counted", "least_change_taken_as_resolved": "0.45 eV"}}, "failed": {"a barrier's change between two contacts on one III–V crystal": "an error in a change of 0.22 eV, against a bar of 0.40 and 0.17 for predicting no change", "a barrier's change between two nitrides or other such compounds on Si or Ge": "an error in a change of 0.36 eV, against a bar of 0.40 and 0.26 for predicting no change"}}, "notes": ["with one cell, the barrier is that of the arrangement found, and another search could give a different one", "every interface is clean and at 0 K; the search lets the outer 3 to 4 Å of each crystal mix, which for a reactive metal can take up most or all of the contact, as that may be only 11 Å thick", "the search is short and can miss the lowest arrangement, and the barriers have no image lowering or band bending", "the k-mesh is shifted to leave out the zone's centre, so states at a band's very edge aren't sampled; a negative barrier means that the Fermi level lies in the band, and its size is rough", "VASP supplied the band edges' small steps from the k-mesh to the true extrema, and the spin–orbit shift"], "caution": "Some of these results are doubtful; see the notes after them.", "electron_barrier_eV": -0.09, "hole_barrier_eV": 1.51, "hse06_band_gap_eV": 1.41, "interface_energy_J_per_m2": 0.45, "interface_energy_with_no_reservoir_J_per_m2": 1.13, "values_are": "means over the cells", "cells_without_a_result": 0, "barrier_standard_error_eV": 0.21, "barrier_standard_error_is": "from the difference between a cell's two interfaces", "chemical_potentials_against_the_elements_eV": {"Cd": -0.76, "Se": -0.76, "Ti": -0.65, "Si": -1.08}, "cells": [{"contact_face": "(0001)", "contact_strains_percent": [1.1, -4.8], "area_angstrom2": 92.4, "formula": "Cd35Se41Si36Ti65", "electron_barrier_eV": -0.09, "hole_barrier_eV": 1.51, "interface_energy_J_per_m2": 0.45, "rough_electron_barriers_at_the_semiconductors_upper_and_lower_faces_from_the_field_in_its_middle_eV": [0.12, -0.31], "k_mesh": [4, 2, 1], "largest_force_eV_per_angstrom": 0.11, "relaxation_settled": true, "thickest_mixed_layer_angstrom": 0.8, "contact_atoms": 101, "contact_atoms_over_3.6_angstrom_from_the_semiconductors": 69, "structure_from_the_learned_potential": {"lattice_angstrom": [[0.0, 7.089, 0.0], [-13.038, 0.0, 0.0], [-2.171, -3.254, 40.172]], "species": ["Ti", "Ti", "Ti", "Ti", "Ti", "Ti", "Ti", "Si", "Ti", "Ti", "Ti", "Si", "Si", "Si", "Si", "Si", "Ti", "Ti", "Ti", "Ti", "Cd", "Se", "Se", "Se", "Se", "Se", "Se", "Se", "Cd", "Cd", "Cd", "Cd", "Se", "Cd", "Se", "Cd", "Se", "Cd", "Se", "Cd", "Se", "Cd", "Se", "Cd", "Se", "Cd", "Se", "Cd", "Se", "Cd", "Se", "Cd", "Se", "Cd", "Se", "Cd", "Se", "Cd", "Se", "Cd", "Se", "Cd", "Se", "Cd", "Se", "Cd", "Se", "Cd", "Se", "Cd", "Se", "Cd", "Se", "Cd", "Se", "Cd", "Se", "Cd", "Se", "Se", "Cd", "Se", "Se", "Cd", "Cd", "Cd", "Cd", "Cd", "Se", "Se", "Se", "Se", "Se", "Se", "Ti", "Cd", "Se", "Ti", "Ti", "Ti", "Ti", "Ti", "Ti", "Ti", "Ti", "Si", "Ti", "Si", "Si", "Si", "Si", "Si", "Ti", "Ti", "Ti", "Ti", "Ti", "Si", "Si", "Si", "Si", "Si", "Si", "Ti", "Ti", "Ti", "Ti", "Ti", "Ti", "Ti", "Ti", "Ti", "Ti", "Si", "Si", "Si", "Si", "Si", "Si", "Ti", "Ti", "Ti", "Ti", "Ti", "Ti", "Ti", "Ti", "Ti", "Ti", "Si", "Si", "Si", "Si", "Si", "Si", "Ti", "Ti", "Ti", "Ti", "Ti", "Ti", "Ti", "Ti", "Ti", "Ti", "Si", "Si", "Si", "Si", "Si", "Si", "Ti", "Ti", "Ti", "Ti", "Ti", "Ti"], "cartesian_positions_angstrom": [[-13.046, 0.214, -14.002], [-4.338, 0.212, -13.997], [-6.563, 3.733, -13.984], [-10.82, 3.728, -13.988], [-8.69, 5.66, -12.993], [-0.547, 4.662, -12.942], [-3.789, 4.662, -12.925], [-2.172, 6.56, -12.929], [-2.173, 2.082, -12.829], [-7.074, 1.084, -12.825], [-10.312, 1.083, -12.822], [-8.695, 3.013, -12.759], [-12.635, 2.391, -12.766], [-4.75, 2.396, -12.76], [-11.295, 5.869, -12.755], [-6.085, 5.868, -12.738], [-4.327, 0.179, -11.366], [-13.057, 0.15, -11.369], [-6.611, 3.817, -11.149], [-10.802, 3.827, -11.149], [-2.069, 4.19, -10.619], [-8.701, 5.204, -10.566], [-2.167, 1.098, -10.325], [-11.067, 1.377, -10.347], [-6.333, 1.372, -10.346], [-10.972, 4.393, -8.397], [-6.424, 4.393, -8.401], [-2.178, 4.457, -8.026], [-6.602, 6.99, -8.039], [-10.79, 6.99, -8.043], [-2.176, 7.057, -7.761], [-8.696, 3.686, -7.015], [-8.698, 0.964, -6.877], [-4.422, 3.571, -6.884], [-4.425, 0.908, -6.86], [-12.974, 3.572, -6.883], [-12.967, 0.909, -6.859], [-4.346, 7.088, -4.391], [-4.346, 4.424, -4.391], [-13.038, 7.088, -4.391], [-13.038, 4.424, -4.391], [-8.692, 7.088, -4.391], [-8.692, 4.424, -4.391], [-6.519, 3.544, -3.136], [-6.519, 0.879, -3.136], [-2.173, 3.544, -3.136], [-2.173, 0.879, -3.136], [-10.865, 3.544, -3.136], [-10.865, 0.879, -3.136], [-2.173, 7.088, -0.627], [-2.173, 4.424, -0.627], [-10.865, 7.088, -0.627], [-10.865, 4.424, -0.627], [-6.519, 7.088, -0.627], [-6.519, 4.424, -0.627], [-4.346, 3.544, 0.627], [-4.346, 0.879, 0.627], [-13.038, 3.544, 0.627], [-13.038, 0.879, 0.627], [-8.692, 3.544, 0.627], [-8.692, 0.879, 0.627], [-13.038, 7.088, 3.136], [-13.038, 4.424, 3.136], [-8.692, 7.088, 3.136], [-8.692, 4.424, 3.136], [-4.346, 7.088, 3.136], [-4.346, 4.424, 3.136], [-2.173, 3.544, 4.391], [-2.173, 0.879, 4.391], [-10.865, 3.544, 4.391], [-10.865, 0.879, 4.391], [-6.519, 3.544, 4.391], [-6.519, 0.879, 4.391], [-10.987, 7.087, 6.862], [-10.838, 4.408, 6.893], [-6.545, 7.026, 6.835], [-6.55, 4.359, 6.995], [-2.009, 7.028, 6.862], [-2.15, 4.338, 6.96], [-8.719, 1.11, 7.936], [-4.34, 3.4, 8.084], [-4.312, 0.725, 8.044], [-13.024, 0.813, 8.343], [-12.973, 3.472, 8.33], [-8.753, 3.738, 8.542], [-8.858, 6.295, 9.598], [-12.79, 5.604, 10.031], [-4.34, 6.207, 10.091], [-4.333, 3.599, 10.949], [-7.966, 2.586, 11.794], [-2.066, 6.218, 11.907], [-10.838, 6.902, 11.898], [-6.601, 6.218, 11.922], [-0.76, 2.543, 11.967], [-8.973, 4.905, 11.965], [-4.185, 1.128, 12.347], [-10.944, 3.721, 12.687], [-6.078, 3.886, 12.931], [-2.598, 3.898, 12.939], [-0.067, 0.392, 12.987], [-8.62, 0.423, 12.996], [-9.114, 3.026, 14.345], [-12.577, 3.04, 14.392], [-10.873, 5.68, 14.397], [-5.904, 6.632, 14.467], [-8.256, 5.37, 14.44], [-2.742, 6.619, 14.473], [-0.42, 5.353, 14.481], [-1.845, 1.824, 14.536], [-6.826, 1.831, 14.548], [-10.855, 1.168, 14.559], [-4.336, 4.686, 14.625], [-4.331, 2.098, 14.862], [-13.041, 0.46, 15.663], [-8.678, 0.455, 15.677], [-2.184, 3.987, 15.725], [-6.489, 4.003, 15.727], [-4.339, 3.321, 17.157], [-10.862, 6.849, 16.963], [-8.297, 2.636, 17.0], [-1.771, 6.178, 17.019], [-0.379, 2.633, 17.013], [-6.899, 6.184, 17.03], [-2.69, 1.395, 17.127], [-9.213, 4.937, 16.983], [-5.992, 1.401, 17.125], [-12.506, 4.936, 17.019], [-4.336, 5.938, 17.061], [-10.857, 2.371, 17.014], [-6.526, 4.025, 18.357], [-13.01, 0.469, 18.315], [-2.154, 4.026, 18.363], [-8.71, 0.474, 18.314], [-6.917, 1.852, 19.655], [-0.374, 5.4, 19.634], [-1.765, 1.85, 19.655], [-8.307, 5.401, 19.626], [-4.342, 4.74, 19.64], [-10.861, 1.192, 19.611], [-4.34, 2.124, 19.681], [-10.86, 5.672, 19.615], [-2.694, 6.646, 19.643], [-9.228, 3.104, 19.614], [-12.495, 3.103, 19.619], [-5.989, 6.647, 19.64], [-6.503, 4.032, 20.936], [-13.002, 0.475, 20.926], [-2.182, 4.032, 20.939], [-8.718, 0.476, 20.925], [-4.343, 3.317, 22.227], [-10.86, 6.845, 22.223], [-8.3, 2.648, 22.217], [-1.773, 6.201, 22.222], [-0.383, 2.648, 22.219], [-6.908, 6.199, 22.224], [-2.693, 1.408, 22.228], [-9.22, 4.94, 22.229], [-5.989, 1.406, 22.231], [-12.5, 4.939, 22.231], [-4.341, 5.934, 22.238], [-10.86, 2.371, 22.211], [-6.504, 4.033, 23.531], [-13.014, 0.472, 23.52], [-2.182, 4.037, 23.53], [-8.707, 0.474, 23.521], [-6.919, 1.856, 24.817], [-0.384, 5.41, 24.84], [-1.763, 1.856, 24.809], [-8.3, 5.411, 24.842], [-4.345, 4.743, 24.851], [-10.862, 1.185, 24.787], [-4.341, 2.122, 24.766], [-10.861, 5.665, 24.843], [-2.69, 6.65, 24.813], [-9.205, 3.097, 24.808], [-12.516, 3.099, 24.804], [-5.996, 6.651, 24.82]]}, "structure_relaxed_in_r2scan": {"lattice_angstrom": [[0.0, 7.089, 0.0], [-13.038, 0.0, 0.0], [-2.173, -3.254, 40.144]], "species": ["Ti", "Ti", "Ti", "Ti", "Ti", "Ti", "Ti", "Si", "Ti", "Ti", "Ti", "Si", "Si", "Si", "Si", "Si", "Ti", "Ti", "Ti", "Ti", "Cd", "Se", "Se", "Se", "Se", "Se", "Se", "Se", "Cd", "Cd", "Cd", "Cd", "Se", "Cd", "Se", "Cd", "Se", "Cd", "Se", "Cd", "Se", "Cd", "Se", "Cd", "Se", "Cd", "Se", "Cd", "Se", "Cd", "Se", "Cd", "Se", "Cd", "Se", "Cd", "Se", "Cd", "Se", "Cd", "Se", "Cd", "Se", "Cd", "Se", "Cd", "Se", "Cd", "Se", "Cd", "Se", "Cd", "Se", "Cd", "Se", "Cd", "Se", "Cd", "Se", "Se", "Cd", "Se", "Se", "Cd", "Cd", "Cd", "Cd", "Cd", "Se", "Se", "Se", "Se", "Se", "Se", "Ti", "Cd", "Se", "Ti", "Ti", "Ti", "Ti", "Ti", "Ti", "Ti", "Ti", "Si", "Ti", "Si", "Si", "Si", "Si", "Si", "Ti", "Ti", "Ti", "Ti", "Ti", "Si", "Si", "Si", "Si", "Si", "Si", "Ti", "Ti", "Ti", "Ti", "Ti", "Ti", "Ti", "Ti", "Ti", "Ti", "Si", "Si", "Si", "Si", "Si", "Si", "Ti", "Ti", "Ti", "Ti", "Ti", "Ti", "Ti", "Ti", "Ti", "Ti", "Si", "Si", "Si", "Si", "Si", "Si", "Ti", "Ti", "Ti", "Ti", "Ti", "Ti", "Ti", "Ti", "Ti", "Ti", "Si", "Si", "Si", "Si", "Si", "Si", "Ti", "Ti", "Ti", "Ti", "Ti", "Ti"], "cartesian_positions_angstrom": [[-13.039, 0.217, -14.011], [-4.342, 0.217, -14.012], [-6.562, 3.731, -13.994], [-10.819, 3.73, -13.994], [-8.689, 5.652, -13.007], [-0.562, 4.67, -12.969], [-3.782, 4.673, -12.96], [-2.171, 6.566, -12.944], [-2.169, 2.093, -12.813], [-7.056, 1.095, -12.806], [-10.324, 1.095, -12.801], [-8.69, 3.007, -12.765], [-12.644, 2.398, -12.771], [-4.736, 2.397, -12.772], [-11.303, 5.866, -12.76], [-6.076, 5.868, -12.755], [-4.329, 0.187, -11.378], [-13.054, 0.177, -11.379], [-6.617, 3.834, -11.137], [-10.762, 3.835, -11.141], [-2.145, 4.189, -10.632], [-8.691, 5.28, -10.575], [-2.17, 1.084, -10.301], [-11.072, 1.388, -10.324], [-6.321, 1.386, -10.324], [-10.963, 4.386, -8.38], [-6.425, 4.383, -8.378], [-2.176, 4.449, -8.023], [-6.613, 6.984, -8.067], [-10.778, 6.986, -8.066], [-2.175, 7.055, -7.774], [-8.694, 3.677, -7.034], [-8.695, 0.965, -6.864], [-4.411, 3.555, -6.894], [-4.432, 0.895, -6.854], [-12.979, 3.558, -6.894], [-12.958, 0.898, -6.853], [-4.346, 7.088, -4.391], [-4.346, 4.424, -4.391], [-13.038, 7.088, -4.391], [-13.038, 4.424, -4.391], [-8.692, 7.088, -4.391], [-8.692, 4.424, -4.391], [-6.519, 3.544, -3.136], [-6.519, 0.879, -3.136], [-2.173, 3.544, -3.136], [-2.173, 0.879, -3.136], [-10.865, 3.544, -3.136], [-10.865, 0.879, -3.136], [-2.173, 7.088, -0.627], [-2.173, 4.424, -0.627], [-10.865, 7.088, -0.627], [-10.865, 4.424, -0.627], [-6.519, 7.088, -0.627], [-6.519, 4.424, -0.627], [-4.346, 3.544, 0.627], [-4.346, 0.879, 0.627], [-13.038, 3.544, 0.627], [-13.038, 0.879, 0.627], [-8.692, 3.544, 0.627], [-8.692, 0.879, 0.627], [-13.038, 7.088, 3.136], [-13.038, 4.424, 3.136], [-8.692, 7.088, 3.136], [-8.692, 4.424, 3.136], [-4.346, 7.088, 3.136], [-4.346, 4.424, 3.136], [-2.173, 3.544, 4.391], [-2.173, 0.879, 4.391], [-10.865, 3.544, 4.391], [-10.865, 0.879, 4.391], [-6.519, 3.544, 4.391], [-6.519, 0.879, 4.391], [-11.008, 7.081, 6.877], [-10.811, 4.42, 6.876], [-6.54, 7.02, 6.847], [-6.546, 4.363, 6.991], [-2.002, 7.02, 6.881], [-2.151, 4.341, 6.935], [-8.718, 1.132, 7.891], [-4.333, 3.412, 8.102], [-4.306, 0.742, 8.04], [-13.03, 0.817, 8.36], [-12.949, 3.49, 8.337], [-8.749, 3.746, 8.597], [-8.878, 6.336, 9.583], [-12.853, 5.567, 10.062], [-4.351, 6.283, 10.148], [-4.339, 3.683, 10.932], [-7.955, 2.57, 11.789], [-2.031, 6.228, 11.94], [-10.81, 6.859, 11.872], [-6.676, 6.208, 11.949], [-0.764, 2.507, 12.019], [-8.978, 4.89, 11.936], [-4.184, 1.118, 12.386], [-10.937, 3.72, 12.693], [-6.112, 3.876, 12.93], [-2.595, 3.901, 12.91], [-0.003, 0.358, 13.032], [-8.646, 0.432, 13.045], [-9.102, 3.007, 14.335], [-12.567, 3.045, 14.424], [-10.883, 5.672, 14.412], [-5.911, 6.611, 14.488], [-8.264, 5.353, 14.45], [-2.745, 6.593, 14.528], [-0.418, 5.364, 14.568], [-1.848, 1.824, 14.497], [-6.822, 1.83, 14.564], [-10.846, 1.168, 14.594], [-4.341, 4.677, 14.603], [-4.336, 2.1, 14.887], [-13.043, 0.485, 15.674], [-8.671, 0.43, 15.684], [-2.204, 3.971, 15.737], [-6.477, 4.01, 15.737], [-4.34, 3.314, 17.182], [-10.861, 6.836, 16.943], [-8.291, 2.623, 16.974], [-1.762, 6.173, 17.008], [-0.385, 2.634, 17.024], [-6.895, 6.179, 17.044], [-2.696, 1.396, 17.134], [-9.214, 4.931, 16.976], [-5.979, 1.4, 17.13], [-12.496, 4.931, 17.064], [-4.328, 5.906, 17.048], [-10.862, 2.351, 17.041], [-6.524, 4.014, 18.354], [-12.993, 0.472, 18.316], [-2.159, 4.027, 18.36], [-8.724, 0.481, 18.311], [-6.914, 1.852, 19.663], [-0.374, 5.4, 19.638], [-1.768, 1.854, 19.659], [-8.308, 5.401, 19.612], [-4.342, 4.756, 19.609], [-10.861, 1.218, 19.612], [-4.342, 2.155, 19.677], [-10.861, 5.703, 19.614], [-2.689, 6.645, 19.619], [-9.218, 3.1, 19.594], [-12.506, 3.099, 19.609], [-5.993, 6.645, 19.622], [-6.488, 4.036, 20.922], [-12.99, 0.477, 20.916], [-2.2, 4.035, 20.929], [-8.732, 0.473, 20.91], [-4.344, 3.303, 22.221], [-10.861, 6.825, 22.228], [-8.3, 2.647, 22.192], [-1.778, 6.205, 22.2], [-0.386, 2.648, 22.202], [-6.906, 6.204, 22.202], [-2.698, 1.413, 22.228], [-9.212, 4.944, 22.218], [-5.988, 1.413, 22.228], [-12.513, 4.945, 22.226], [-4.342, 5.909, 22.224], [-10.862, 2.334, 22.204], [-6.496, 4.045, 23.506], [-13.011, 0.472, 23.5], [-2.192, 4.047, 23.508], [-8.712, 0.474, 23.497], [-6.928, 1.87, 24.773], [-0.378, 5.404, 24.821], [-1.758, 1.87, 24.769], [-8.308, 5.405, 24.816], [-4.344, 4.758, 24.834], [-10.862, 1.195, 24.76], [-4.344, 2.147, 24.748], [-10.862, 5.691, 24.81], [-2.682, 6.658, 24.783], [-9.226, 3.096, 24.755], [-12.499, 3.095, 24.759], [-6.005, 6.658, 24.782]]}}], "notes_on_the_results": {"notes": ["in cell 1 the two interfaces together are rich in the semiconductor's anions, as the search could choose among a face's endings and add atoms; a real contact with fewer to draw on could have another barrier", "at electron barriers under 0.16 eV the Fermi level is inside r²SCAN's own conduction band, whose electrons may hold the barrier up", "the search could add or remove atoms at the chemical potentials given, as if from a reservoir, and the interface energy includes what that gained; had the two crystals been their only source, with pure elements left over, the same cells would give 1.13 J/m², or less if those elements reacted in turn", "the calculated gap is 0.2 to 0.4 eV narrower than the measured one"]}, "run_times": ["structure search with the learned potential PET-MAD (177 atoms): 1,694 s on 16 vCPUs (AMD EPYC).", "r²SCAN relaxation in our DFT code (177 atoms): 276 s on 16 vCPUs (AMD EPYC).", "r²SCAN single point in our DFT code (177 atoms): 352 s on 60 vCPUs (Intel Xeon)."]}